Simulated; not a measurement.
{"formula": "CaMg3O4", "space_group": "Pmmm", "property": "spin–orbit splittings at the band edges", "method": {"name": "r²SCAN with spin–orbit coupling", "program": "dft", "known_error": "In our tests on 11 semiconductors with no atom heavier than tellurium, r²SCAN's split-off energies were typically 5% under the measured ones (in Carrier and Wei, arXiv:cond-mat/0403409), while its gaps are usually too narrow, and its spin splittings have had only one test against measurement (Sakano et al., arXiv:1205.3005)."}, "notes": ["The bands, and so the gap, were made self-consistent with spin–orbit coupling, with no atom moved.", "The crystal has an inversion, which with time reversal keeps every level twofold, so no band's spins are split.", "The remaining notes are on the crystal's structure and ground state.", "The gap in r²SCAN is typically 20 to 30% too narrow, by our tests."], "values": {"r²SCAN_gap_without_the_coupling_eV": 4.91, "r²SCAN_gap_with_the_coupling_eV": 4.9, "valence_top_at": "Γ", "conduction_bottom_at": "Γ", "valence_spin_splitting_meV": 0, "valence_spin_splitting_coefficient_α_eV_Å": 0, "conduction_spin_splitting_meV": 0, "conduction_spin_splitting_coefficient_α_eV_Å": 0}, "structure": {"cell": {"a": 3.067, "b": 4.426, "c": 6.198}, "sites": [["Ca", "1a", 0, 0, 0], ["Mg", "1c", 0, 0, 0.5], ["Mg", "2t", 0.5, 0.5, 0.2617], ["O", "1e", 0, 0.5, 0], ["O", "1g", 0, 0.5, 0.5], ["O", "2s", 0.5, 0, 0.2734]], "relaxed_in": "r²SCAN", "starting_structure": "a calculated one from the Open Quantum Materials Database"}, "ground_state": {"method": "r²SCAN", "program": "dft", "energy_above_hull_meV_per_atom": 101, "magnetic_order": "none"}, "notes_on_the_results": {"notes": ["Without the coupling, the valence edge at Γ has three levels within 129 meV. With it, the second pair of levels there lies 25 meV lower than the first, and the third 142 meV lower. The closest fit to one threefold level has a split-off energy of 40 meV. That doesn't count as a value, since unrelated levels can fit so small an energy by chance.", "Without the coupling, the conduction edge isn't a threefold level that lies clear of the other bands, so it gets no split-off energy."]}, "run_times": {"this_property": ["r²SCAN+SOC single point with band energies (8 atoms, 108 k-points, with a search for the band edges over many further k-points): 9 s on 16 vCPUs (AMD EPYC)."]}}